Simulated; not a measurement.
{"formula": "Mo2O5", "space_group": "Pmmn", "property": "orbital make-up of the electronic states", "method": {"name": "r²SCAN+U+rVV10 (U = 2.7 eV on Mo), with Löwdin's projections of the states", "program": "our DFT code", "known_error": "In our tests on eleven compounds of Cr to Ni, VASP's U, which acts on other orbitals than our DFT code's, gave the d states 1 to 9 points more of the valence edge, in one made the lowest empty state another band's, and moved the d states' centre up by up to 0.4 eV and the anion's p down by up to 0.6 in the five where those were compared, while another choice of orbitals often changes a share by 10 to 60% of itself."}, "notes": ["Our DFT code projects the states on free atoms' orbitals, made orthogonal by Löwdin's method, and our own script averages over energy, so counts and shares are approximate.", "A shell's centre is the mean energy of the middle 80% of its filled states, over all its element's atoms, and its marks are the means around their 10% and 90% points. Its count includes its share of the bonds, so a formally empty shell has one too.", "What a shell has below the lowest energy that is counted, as in the 2s bands of N, O and F, is left out, so its count can be short.", "Energies are from the valence-band top, and states are counted down to −12 eV. A shell may have gaps between its marks, so its centre is a mean and needn't be a level. Weight in a distant band can pull a mark far out, and the centre too.", "The U lowers the filled states of the shell that it acts on and raises the empty ones, so these figures depend on its size.", "The shares of the highest filled and the lowest empty state are means over any states that are degenerate with them. Those within 0.3 eV can differ, since a flatter band nearby can outweigh that state.", "The rest of the states lies in shells that aren't named, such as most elements' outer s, or in no orbital, as between the atoms. Most metals' empty p shells aren't projected on, so their neighbours' counts and shares take in part of that weight.", "The remaining notes are on the crystal's structure and ground state.", "r²SCAN+U+rVV10 can choose the wrong magnetic order, or give one to a crystal that really has none.", "A U can give moments to a compound with one d electron that really has none, as it does the metal SrVO₃, and VO₂, whose ions really pair."], "caution": "The crystal's structure or ground state is in some doubt; see the notes after the results.", "structure": {"origin_choice": 2, "cell": {"a": 3.867, "b": 12.201, "c": 4.031}, "sites": [["Mo", "4e", 0.25, 0.0984, 0.1066], ["O", "2a", 0.25, 0.25, 1.018], ["O", "4e", 0.25, 0.0972, 0.5287], ["O", "4e", 0.25, 0.5677, 0.9937]], "relaxed_in": "r²SCAN+U+rVV10 (U = 2.7 eV on Mo)", "starting_structure": "a calculated one from the Materials Project"}, "values": {"filled_shells": {"Mo 4d": {"electrons_per_atom": 3.5, "centre_eV": -4.86, "lower_mark_eV": -7.1, "upper_mark_eV": -0.3}, "O 2p": {"electrons_per_atom": 4.8, "centre_eV": -4.35, "lower_mark_eV": -6.7, "upper_mark_eV": -2.4}}, "shares_within_0.3_eV_of_the_valence_band_top_percent": {"Mo 4d": 60, "O 2p": 36, "the rest": 4}, "shares_within_0.3_eV_of_the_conduction_band_bottom_percent": {"Mo 4d": 72, "O 2p": 22, "the rest": 6}, "shares_of_the_highest_filled_state_percent": {"Mo 4d": 55, "O 2p": 43, "the rest": 2}, "shares_of_the_lowest_empty_state_percent": {"Mo 4d": 71, "O 2p": 22, "the rest": 7}}, "ground_state": {"method": "r²SCAN+U+rVV10", "program": "our DFT code", "energy_above_hull_meV_per_atom": 63, "magnetic_order": "antiferromagnetic"}, "notes_on_the_results": {"notes": ["The remaining notes are on the crystal's structure and ground state.", "The crystal's strongest bonds, judged by their lengths, formed layers before its relaxation, and now form a three-dimensional network.", "The electrons with a U may settle in several states, and this is the lowest that a search found in this cell.", "A U works against bonds between atoms of Mo or W, and favours moments in their place. In this crystal, atoms of Mo or W have moments, and their polyhedra share edges or faces. Not all such neighbours really bond. But if these do, their moments, their couplings and the gap may be false, and a form with shorter bonds may be more stable. An oxide may also seem much more stable than it is: of 36 with such moments, the U lowered the energy above the hull in 28, and by over 100 meV per atom in 11.", "The gap in r²SCAN+U+rVV10 may be too narrow, but a U on Mo or W can also open a gap in a crystal that is really a metal."]}, "run_times": {"this_property": ["Our DFT code, r²SCAN+U+rVV10 single point with density of states (14 atoms, 126 k-points, 980-point k-mesh for the density of states, spin-polarised): 53 s on 16 vCPUs (AMD EPYC)."]}}